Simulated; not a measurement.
{"formula": "NaVF4", "space_group": "P2_1/c", "property": "electric field gradients and quadrupole couplings", "method": {"name": "r²SCAN+U (U = 1 eV on V)", "program": "dft", "known_error": "In our tests on 74 crystals, none a known magnet or with a U, 83 quadrupole couplings lay typically 10% from the measured ones, but small ones can be far off, and in four salts with nearly degenerate d orbitals Fe's Mössbauer splittings were mostly 1.6 to 3 times too large."}, "notes": ["The gradients are for atoms at rest. Vzz is the tensor's principal value of largest size. A coupling is the size of eQVzz/h, for the isotope's tabulated quadrupole moment Q (Stone, IAEA, INDC(NDS)-0833, 2021). A site's number counts its element's sites in the structure's order.", "The gradients are those of the magnetic state, whose order, uneven filling of the orbitals or slight distortion can give a site a gradient or an asymmetry that the structure's symmetry forbids. Where it makes a site's atoms differ, the largest is given. An NQR line leaves out the hyperfine field of that order, which would split it.", "The remaining notes are on the crystal's structure and ground state.", "In our tests on five chlorides and bromides, the gap in r²SCAN with a U was up to 1.5 eV too narrow. We have tested no fluoride, whose gap may be several eV too narrow.", "r²SCAN+U can choose the wrong magnetic order, or give one to a crystal that really has none."], "caution": "Some of these results are doubtful; see the notes after them.", "structure": {"cell": {"a": 7.836, "b": 5.285, "c": 7.549, "beta": 100.88}, "sites": [["Na", "4e", 0.1413, 0.216, 0.3839], ["V", "4e", 0.3281, 0.7421, 0.1978], ["F", "4e", 0.1254, 0.545, 0.1887], ["F", "4e", 0.1931, 0.0243, 0.1178], ["F", "4e", 0.3271, 0.6274, 0.9464], ["F", "4e", 0.4572, 0.066, 0.7969]], "relaxed_in": "r²SCAN+U (U = 1 eV on V)", "starting_structure": "a calculated one from the Materials Project"}, "values": {"sites": {"Na": {"Vzz_1e21_V_per_m2": -0.69, "asymmetry": 0.87, "Vzz_axis": "towards a neighbouring F", "isotope": "23Na", "quadrupole_coupling_size_MHz": 1.74, "highest_NQR_line_MHz": 0.971}, "V": {"Vzz_1e21_V_per_m2": -9.05, "asymmetry": 0.05, "isotope": "51V", "quadrupole_coupling_size_MHz": 11.4, "highest_NQR_line_MHz": 2.44}, "F1": {"Vzz_1e21_V_per_m2": 6.28, "asymmetry": 0.57}, "F2": {"Vzz_1e21_V_per_m2": 6.23, "asymmetry": 0.55}, "F3": {"Vzz_1e21_V_per_m2": 8.95, "asymmetry": 0.37}, "F4": {"Vzz_1e21_V_per_m2": 8.57, "asymmetry": 0.44}}}, "ground_state": {"method": "r²SCAN+U", "program": "dft", "energy_above_hull_meV_per_atom": 0, "magnetic_order": "antiferromagnetic"}, "notes_on_the_results": {"notes": ["Where the asymmetry is near 1, Vzz's sign and axis say little.", "The remaining notes are on the crystal's structure and ground state.", "The electrons with a U may settle in several states, and this is the lowest that a search found in this cell."]}, "run_times": {"this_property": ["r²SCAN+U single point with electric field gradients (24 atoms, 120 k-points, spin-polarised): 58 s on 16 vCPUs (AMD EPYC)."]}}